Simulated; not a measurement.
{"material": "amorphous WO₃", "defect": "interstitial Ag", "method": "These results are calculated by density functional theory, in the hybrid HSE06 unless a key names another functional. The film is modelled by 6 periodic cells, with no surface, which were chosen from 7 for a low energy and a wide gap. First the learned potential PET-MAD-S 1.6 quenched them from the melt at about 70 K/ps, with springs to keep hot anions from pairing. r²SCAN then aged each by keeping whichever of over 100 local disturbances lowered it, and r²SCAN+rVV10 relaxed it to zero stress. Plain r²SCAN then relaxed its atoms once more. Each site is a random hollow of a cell. The film only relaxes about the defect, and isn't melted or annealed with it, so an impurity that was there during growth may be bonded otherwise. The search can move the defect by a bond or more, and to another place at each charge. Our plane-wave PAW DFT code relaxed each charge at fixed volume and spin, first in r²SCAN (500 eV) from distorted starts and from the neighbouring charges' structures, and then in HSE06 (450 eV) from the best of those, and at some sites also from the bond that two holes make in the cell with nothing added, at Γ. Spin–orbit coupling and zero-point motion are left out. Charged cells have Kumagai and Oba's correction, and vertical levels that of Gake et al., both in our own code, with the film's dielectric constants from perturbation theory in r²SCAN, at Γ in one to three of its cells. A carrier that is trapped away from the defect gets a point charge of its own, even in a neutral cell. Where such a neutral has one pair and no spin, the defect's point charge is shifted by the dipole of the ions' moves. With a distant carrier the correction is rough, and can be off by more than the error stated below.", "known_error": "In our tests, mostly on vacancies, H and main-group guests in oxides and nitrides, a site's thermodynamic level in HSE06 moved by 0.05 eV in VASP at the same structures (root mean square), by 0.2 in a cell four times as large, and by 0.2 with 60% more starts, which moved a mean of six sites by 0.1. Most hardly moved, and a few by 1 eV or more. Those starts moved HSE06's vertical levels by 0.4 eV, and formation energies in both HSE06 and r²SCAN by 0.2, apart from two sites in Si₃N₄. Where we compared them, HSE06's gaps of such cells lay from about 1.5 eV under measured ones (SiO₂ and AlN) to about 1 over (Nb₂O₅), so whether a level near an edge is in a real film's gap isn't settled.", "check_against_measurements": "In HSE06, eleven vertical levels in amorphous oxides were 0.9 eV from measured absorption, photoemission and detrapping energies (root mean square), which misses our bar of 0.6, though an absorption also has the attraction that these leave out. The error in a change was 1.2 eV, against 2.1 for predicting none. HSE06's thermodynamic levels in two silicate glasses failed against redox potentials in melts: under 80% of pairs were in order, and changes were worse than predicting none. A melt compensates each charge and these cells don't, and the errors follow the defect's charge, by about 1 eV for each unit.", "definitions": "A level is the Fermi level at which two relaxed charges are equal in energy, whatever barrier lies between them. A vertical level keeps the atoms of its first charge, and has no attraction between electron and hole. Each method's edges are its own highest filled and lowest empty levels of the same cell with nothing added. They can be tail states, and they and the film's own traps can lie on the miscoordinated atoms that a fast quench leaves. U is the level at which a charge gains an electron less that at which it loses one. It is given only at sites where every carrier is on or beside the defect, and the spin on the Ag changes in both steps with no bond between anions made or broken, so its mean needn't be the difference of the mean levels. A carrier counts as spread if under about half of it lies in a sphere of 15 atoms' volume. So small a cell can't hold a shallow, hydrogen-like state. A state with no unpaired electron is spin-restricted. Each method has its own state of each charge, which is the lowest that it found before any correction, except that one with a spread carrier has to be 0.7 eV lower to count, and one with a carrier trapped elsewhere 0.5 eV. Charges that weren't tried can be lower, as the film itself can trap further carriers. A bond is any contact within 0.45 Å of the covalent radii's sum that no third atom bridges at over 80°. But two cations, or two anions, that have two N or O neighbours in common count as bonded only if they share a filled orbital near the gap. Formation energies have the Fermi level at the method's own valence edge, and exchange atoms with fcc Ag. They leave out what the glass itself gained, where undoing the defect shows a gain. If the Ag held all the change, its formal valence would be the charge.", "charges_tried": ["+3", "+2", "+1", "0", "−1"], "sites": 6, "levels": [{"charges": "+3/+2", "above_valence_edge_in_hse06_ev": null, "below_conduction_edge_in_hse06_ev": null, "above_valence_edge_by_site_in_hse06_ev": [null, 1.49, 1.95, 1.86, 2.37, 1.03], "above_valence_edge_where_all_carriers_are_on_or_beside_the_defect_in_hse06_ev": null, "above_valence_edge_in_r2scan_ev": null, "notes_on_hse06": ["At 3 of the 6 sites a carrier lies mainly on the film's atoms beyond the defect's first neighbours at charge +3, in a trap that the film has anyway or that the defect made.", "At 1 of the 6 sites there is no value, as at charge +3 two holes may do better in the bond that they make in the cell with nothing added, which the search didn't settle."]}, {"charges": "+2/+1", "above_valence_edge_in_hse06_ev": {"mean": 1.05, "standard_deviation": 0.16, "sites": 6}, "below_conduction_edge_in_hse06_ev": {"mean": 2.72, "standard_deviation": 0.21, "sites": 6}, "above_valence_edge_by_site_in_hse06_ev": [1.17, 0.92, 0.86, 0.97, 1.05, 1.3], "above_valence_edge_in_r2scan_ev": {"mean": 0.56, "standard_deviation": 0.15, "sites": 6}}, {"charges": "+1/0", "above_valence_edge_in_hse06_ev": {"mean": 3.31, "standard_deviation": 0.18, "sites": 6}, "below_conduction_edge_in_hse06_ev": {"mean": 0.45, "standard_deviation": 0.05, "sites": 6}, "above_valence_edge_by_site_in_hse06_ev": [3.45, 3.49, 3.06, 3.4, 3.12, 3.37], "above_valence_edge_in_r2scan_ev": {"mean": 2.53, "standard_deviation": 0.2, "sites": 6}, "notes_on_hse06": ["At all 6 sites a carrier lies mainly on the film's atoms beyond the defect's first neighbours at charge 0, in a trap that the film has anyway or that the defect made."]}, {"charges": "0/−1", "above_valence_edge_in_hse06_ev": {"mean": 3.51, "standard_deviation": 0.14, "sites": 6}, "below_conduction_edge_in_hse06_ev": {"mean": 0.26, "standard_deviation": 0.04, "sites": 6}, "above_valence_edge_by_site_in_hse06_ev": [3.61, 3.65, 3.41, 3.6, 3.31, 3.46], "above_valence_edge_in_r2scan_ev": {"mean": 2.73, "standard_deviation": 0.16, "sites": 6}, "notes_on_hse06": ["At all 6 sites a carrier lies mainly on the film's atoms beyond the defect's first neighbours at charge 0 and −1, in a trap that the film has anyway or that the defect made."]}, {"charges": "+3/+1", "above_valence_edge_in_hse06_ev": null, "below_conduction_edge_in_hse06_ev": null, "above_valence_edge_by_site_in_hse06_ev": [null, 1.21, 1.4, 1.41, 1.71, 1.16], "above_valence_edge_where_all_carriers_are_on_or_beside_the_defect_in_hse06_ev": null, "above_valence_edge_in_r2scan_ev": null, "notes_on_hse06": ["At 3 of the 6 sites a carrier lies mainly on the film's atoms beyond the defect's first neighbours at charge +3, in a trap that the film has anyway or that the defect made.", "At 1 of the 6 sites there is no value, as at charge +3 two holes may do better in the bond that they make in the cell with nothing added, which the search didn't settle."]}], "vertical_levels": [{"from_charge": "+2", "to_charge": "+3", "above_valence_edge_in_hse06_ev": {"mean": -0.37, "sites": 1}, "below_conduction_edge_in_hse06_ev": {"mean": 4.23, "sites": 1}, "above_valence_edge_by_site_in_hse06_ev": [-0.37, null, null, null, null, null], "notes_on_hse06": ["At 1 of the 6 sites it lies within the valence band.", "At 5 of the 6 sites there is no value, as a carrier lay away from the defect, the orbital nearest the gap wasn't the defect's, the changed state wasn't found on it, a calculation failed, or a relaxed state is in doubt. Any mean leaves such sites out."]}, {"from_charge": "+2", "to_charge": "+1", "above_valence_edge_in_hse06_ev": {"mean": 2.25, "standard_deviation": 0.18, "sites": 6}, "below_conduction_edge_in_hse06_ev": {"mean": 1.52, "standard_deviation": 0.18, "sites": 6}, "above_valence_edge_by_site_in_hse06_ev": [2.55, 2.25, 2.08, 2.08, 2.17, 2.38]}, {"from_charge": "+1", "to_charge": "+2", "above_valence_edge_in_hse06_ev": {"mean": -0.17, "standard_deviation": 0.2, "sites": 5}, "below_conduction_edge_in_hse06_ev": {"mean": 3.91, "standard_deviation": 0.19, "sites": 5}, "above_valence_edge_by_site_in_hse06_ev": [-0.1, null, -0.47, -0.25, -0.14, 0.08], "notes_on_hse06": ["At 4 of the 6 sites it lies within the valence band.", "At 1 of the 6 sites there is no value, as a carrier lay away from the defect, the orbital nearest the gap wasn't the defect's, the changed state wasn't found on it, or a calculation failed. Any mean leaves such sites out."]}], "states_in_hse06": [{"charge": "+3", "sites_by_where_its_carriers_lie": null, "sites_where_it_is_the_lowest_of_the_charges_tried_somewhere_in_the_gap": 5, "sites_where_the_lowest_charge_is_unknown_as_one_has_no_energy": 1, "sites_by_unpaired_electrons": null, "sites_by_element_with_most_spin": null, "sites_with_a_new_bond_between_anions": null, "bonds_of_the_added_Ag": null, "formation_energy_in_r2scan_ev": null}, {"charge": "+2", "sites_by_where_its_carriers_lie": {"on or beside the defect": 6}, "sites_where_it_is_the_lowest_of_the_charges_tried_somewhere_in_the_gap": 1, "sites_where_the_lowest_charge_is_unknown_as_one_has_no_energy": 1, "sites_by_unpaired_electrons": {"1": 6}, "sites_by_element_with_most_spin": {"Ag": 6}, "spin_on_the_added_Ag_where_the_state_has_unpaired_electrons": {"mean": 0.57, "standard_deviation": 0.02, "sites": 6}, "bonds_of_the_added_Ag": {"O": {"mean_number": 3.5, "mean_length_angstrom": 2.1}}, "formation_energy_in_r2scan_ev": {"mean": -2.74, "standard_deviation": 0.34, "sites": 6}}, {"charge": "+1", "sites_by_where_its_carriers_lie": {"on or beside the defect": 6}, "sites_where_it_is_the_lowest_of_the_charges_tried_somewhere_in_the_gap": 5, "sites_where_the_lowest_charge_is_unknown_as_one_has_no_energy": 1, "sites_by_unpaired_electrons": {"0": 6}, "bonds_of_the_added_Ag": {"O": {"mean_number": 2.8, "mean_length_angstrom": 2.28}}, "formation_energy_in_r2scan_ev": {"mean": -2.18, "standard_deviation": 0.23, "sites": 6}}, {"charge": "0", "sites_by_where_its_carriers_lie": {"some trapped elsewhere in the film": 6}, "sites_where_it_is_the_lowest_of_the_charges_tried_somewhere_in_the_gap": 5, "sites_where_the_lowest_charge_is_unknown_as_one_has_no_energy": 1, "sites_by_unpaired_electrons": {"1": 6}, "sites_by_element_with_most_spin": {"W": 6}, "spin_on_the_added_Ag_where_the_state_has_unpaired_electrons": {"mean": 0.0, "standard_deviation": 0.0, "sites": 6}, "bonds_of_the_added_Ag": {"O": {"mean_number": 3.0, "mean_length_angstrom": 2.29}}, "formation_energy_in_r2scan_ev": {"mean": 0.35, "standard_deviation": 0.26, "sites": 6}}, {"charge": "−1", "sites_by_where_its_carriers_lie": {"some trapped elsewhere in the film": 6}, "sites_where_it_is_the_lowest_of_the_charges_tried_somewhere_in_the_gap": 5, "sites_where_the_lowest_charge_is_unknown_as_one_has_no_energy": 1, "sites_by_unpaired_electrons": {"2": 6}, "sites_by_element_with_most_spin": {"W": 6}, "spin_on_the_added_Ag_where_the_state_has_unpaired_electrons": {"mean": 0.0, "standard_deviation": 0.0, "sites": 6}, "bonds_of_the_added_Ag": {"O": {"mean_number": 2.8, "mean_length_angstrom": 2.27}}, "formation_energy_in_r2scan_ev": {"mean": 3.08, "standard_deviation": 0.38, "sites": 6}}], "film": {"cells": 6, "atoms_in_a_cell": {"O": 81, "W": 27}, "atoms_of_all_its_cells_by_number_of_bonds_in_r2scan": {"O": {"1": 110, "2": 355, "3": 20, "4": 1}, "W": {"4": 9, "5": 70, "6": 83}}, "density_in_r2scan_rvv10_g_per_cm3": 5.28, "static_dielectric_constant_in_r2scan": 15.91, "electronic_dielectric_constant_in_r2scan": 3.56, "gap_in_hse06_ev": 3.77, "gap_in_r2scan_ev": 2.71, "cells_found_to_trap_one_hole_stably_with_nothing_added_in_hse06": "6 of 6", "level_of_that_hole_above_valence_edge_in_hse06_ev": {"mean": 0.99, "standard_deviation": 0.1, "sites": 6}, "cells_found_to_trap_one_electron_stably_with_nothing_added_in_hse06": "6 of 6", "level_of_that_electron_above_valence_edge_in_hse06_ev": {"mean": 3.38, "standard_deviation": 0.18, "sites": 6}}, "run_times": ["a batch of r²SCAN relaxations in our DFT code, 195 runs (108 to 109 atoms): 14 to 1,149 s each on 16 vCPUs (AMD EPYC, Intel Xeon).", "a batch of HSE06 relaxations in our DFT code, 53 runs (108 to 109 atoms): 51 to 1,787 s each on 16 vCPUs (AMD EPYC, Intel Xeon).", "a batch of HSE06 single points in our DFT code, 6 runs (109 atoms): 220 to 4,402 s each on 16 vCPUs (AMD EPYC).", "a further r²SCAN relaxation in our DFT code, 3 runs (109 atoms): 183 to 322 s each on 16 vCPUs (Intel Xeon).", "a further HSE06 relaxation in our DFT code, 4 runs (109 atoms): 164 to 601 s each on 16 vCPUs (Intel Xeon).", "a further HSE06 single point in our DFT code (109 atoms): 331 s on 16 vCPUs (Intel Xeon).", "a further r²SCAN relaxation in our DFT code, 2 runs (109 atoms): 84 to 121 s each on 8 vCPUs (Intel Xeon)."]}